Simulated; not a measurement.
{"formula": "Ca2YGa8", "space_group": "Immm", "property": "surface energy and work function", "of": {"face": "(1 0 0)", "termination": "Ca2YGa8, with Ca2YGa8 at 2.12 Å beneath it as cut"}, "method": {"name": "r²SCAN on a slab", "program": "dft", "known_error": "In our r²SCAN tests, work functions were 0.2 eV too low on average and up to 0.7 (37 faces of 16 crystals), and five elements' mean surface energies within 21% of measurement; compounds' are untested."}, "notes": ["The surface stress is rough: in our test on one face of a metal, it went from 0.8 to 1.9 N/m with the mesh and the thickness.", "The cut breaks 18.6 Ca–Ga (3.23 to 3.43 Å), 11.2 Ga–Ga (2.42 to 3.00 Å) and 7.4 Y–Ga (3.23 Å) bonds per nm², for the two new faces together.", "The slab is bare and stoichiometric. A learned potential (PET-OMat) chose its cut and starting positions, from which r²SCAN relaxed it. A reconstruction may have been missed, and no other thickness was tried."], "values": {"surface_energy_J_per_m2": 1.05, "work_function_eV": 4.07, "tensile_surface_stress_averaged_over_directions_N_per_m": 2.0, "outer_atoms_move_out_from_slab_middle_A": {"Ga": {"least": 0.09, "greatest": 0.27}, "Ca": -0.02, "Y": -0.11}}, "structure": {"cell": {"a": 4.236, "b": 4.249, "c": 25.322}, "sites": [["Ca", "4i", 0, 0, 0.1436], ["Y", "2b", 0, 0.5, 0.5], ["Ga", "4i", 0, 0, 0.3093], ["Ga", "4i", 0, 0, 0.4062], ["Ga", "4j", 0.5, 0, 0.2501], ["Ga", "4j", 0.5, 0, 0.4526]], "relaxed_in": "r²SCAN", "starting_structure": "a calculated one, made by putting other elements into a structure from the Materials Project or the Crystallography Open Database and relaxing it with the learned potential PET-OMat", "slab": {"atoms": 110, "thickness_A": 10.6, "surface_cell": {"a": 8.5, "b": 25.32, "gamma": 90.0}}}, "ground_state": {"method": "r²SCAN", "program": "dft", "energy_above_hull_meV_per_atom": 4, "magnetic_order": "none"}, "notes_on_the_results": {"notes": ["Relaxing doubles the face's cell."]}, "run_times": {"this_property": ["The learned potential PET-OMat, first guess at the structure, which DFT may not use (11 atoms): 11 s on 4 vCPUs (Intel Xeon).", "The learned potential PET-OMat, screening and relaxations of candidate slabs, 3 runs (at most 112 atoms): from 64 s (1 face) to 5.0 min (14 faces) on 16 vCPUs, summing to 7.8 min.", "r²SCAN relaxation in a fixed cell, 3 runs (cell with vacuum): from 53 s (55 atoms, 18 k-points, 6 steps) to 7.2 min (110 atoms, 10 k-points, 11 steps) on 16 vCPUs, summing to 10 min.", "r²SCAN single point, 6 runs: from 43 s (11 atoms, 960 k-points) to 3.8 min (110 atoms, 21 k-points, cell with vacuum) on 16 vCPUs, summing to 10 min.", "Together these used 7.5 vCPU-hours.", "These runs were for 3 cuts of its faces together."]}}